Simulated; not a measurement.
{"formula": "La4AuGa12", "space_group": "Im-3m", "property": "Bader charges", "method": {"name": "r²SCAN, with Bader's analysis of the density", "program": "our DFT code", "known_error": "In our tests on over 100 crystals, our DFT code's and VASP's mean charges of an element differed by 0.01 e in the median, and by about 0.3 e at most, in perchlorates, where our DFT code's match a calculation with all the electrons."}, "notes": ["Sites are numbered by element in the order of the structure's list, and are given only where an element's atoms differ by 0.05 e or more.", "A Bader charge is not an oxidation state: in a salt it's usually smaller, and in an alloy it also counts how the atoms share the space.", "Our own script averages the atoms' charges, and gives any maximum of the density on a bond between two like atoms of a non-metal or metalloid to those atoms.", "Electrons between the atoms, as in an electride, count as an atom's unless the density has a maximum there.", "The values leave out spin–orbit coupling."], "structure": {"cell": {"a": 8.927}, "sites": [["La", "8c", 0.25, 0.25, 0.25], ["Au", "2a", 0, 0, 0], ["Ga", "12d", 0.25, 0, 0.5], ["Ga", "12e", 0.309, 0, 0]], "relaxed_in": "r²SCAN", "starting_structure": "a calculated one from the Alexandria database"}, "values": {"mean_charges_e": {"La": 1.33, "Au": -0.98, "Ga": -0.36}, "charges_of_unlike_sites_e": {"Ga1": -0.42, "Ga2": -0.3}, "mean_basin_volumes_Å3": {"La": 22.0, "Au": 26.7, "Ga": 20.1}}, "ground_state": {"method": "r²SCAN", "program": "our DFT code", "energy_above_hull_meV_per_atom": 95, "magnetic_order": "none"}, "run_times": {"this_property": ["Our DFT code, r²SCAN single point with Bader charges (17 atoms, 7×7×7 k-mesh): 53 s on 4 vCPUs (Intel Xeon)."]}}